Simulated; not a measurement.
{"formula": "C30H22Co2N4O10", "space_group": "P-1", "property": "electric field gradients and quadrupole couplings", "method": {"name": "r²SCAN+rVV10", "program": "dft", "known_error": "In our tests on 74 crystals, none a known magnet or with a U, 83 quadrupole couplings lay typically 10% from the measured ones, but small ones can be far off, and in four salts with nearly degenerate d orbitals Fe's Mössbauer splittings were mostly 1.6 to 3 times too large."}, "notes": ["The gradients are for atoms at rest. Vzz is the tensor's principal value of largest size. A coupling is the size of eQVzz/h, for the isotope's tabulated quadrupole moment Q (Stone, IAEA, INDC(NDS)-0833, 2021). A site's number counts its element's sites in the structure's order.", "The gradients are those of the magnetic state, whose order, uneven filling of the orbitals or slight distortion can give a site a gradient or an asymmetry that the structure's symmetry forbids. Where it makes a site's atoms differ, the largest is given. An NQR line leaves out the hyperfine field of that order, which would split it.", "Our tests had no ²H, and no ¹⁴N in a molecule. Where water or a CH₃, NH₃ or NH₄ group turns, a measured coupling is an average, and can be far smaller.", "The remaining notes are on the crystal's structure and ground state.", "Without a U, the gap in r²SCAN+rVV10 of a compound with moments on an open d shell can be several times too narrow.", "r²SCAN+rVV10 can choose the wrong magnetic order, or give one to a crystal that really has none."], "caution": "Some of these results are doubtful; see the notes after them.", "values": {"sites": {"N1": {"Vzz_1e21_V_per_m2": -6.73, "asymmetry": 0.22, "isotope": "14N", "quadrupole_coupling_size_MHz": 3.33, "highest_NQR_line_MHz": 2.68}, "N2": {"Vzz_1e21_V_per_m2": -7.08, "asymmetry": 0.25, "isotope": "14N", "quadrupole_coupling_size_MHz": 3.5, "highest_NQR_line_MHz": 2.84}, "H1": {"Vzz_1e21_V_per_m2": 2.8, "asymmetry": 0.06, "isotope": "2H", "quadrupole_coupling_size_MHz": 0.194, "highest_NQR_line_MHz": 0.148}, "H2": {"Vzz_1e21_V_per_m2": 2.77, "asymmetry": 0.07, "isotope": "2H", "quadrupole_coupling_size_MHz": 0.192, "highest_NQR_line_MHz": 0.147}, "H3": {"Vzz_1e21_V_per_m2": 2.87, "asymmetry": 0.03, "isotope": "2H", "quadrupole_coupling_size_MHz": 0.199, "highest_NQR_line_MHz": 0.151}, "H4": {"Vzz_1e21_V_per_m2": 2.85, "asymmetry": 0.07, "isotope": "2H", "quadrupole_coupling_size_MHz": 0.197, "highest_NQR_line_MHz": 0.151}, "H5": {"Vzz_1e21_V_per_m2": 2.84, "asymmetry": 0.07, "isotope": "2H", "quadrupole_coupling_size_MHz": 0.197, "highest_NQR_line_MHz": 0.151}, "H6": {"Vzz_1e21_V_per_m2": 2.43, "asymmetry": 0.15, "isotope": "2H", "quadrupole_coupling_size_MHz": 0.168, "highest_NQR_line_MHz": 0.132}, "H7": {"Vzz_1e21_V_per_m2": 2.83, "asymmetry": 0.06, "isotope": "2H", "quadrupole_coupling_size_MHz": 0.196, "highest_NQR_line_MHz": 0.15}, "H8": {"Vzz_1e21_V_per_m2": 2.75, "asymmetry": 0.07, "isotope": "2H", "quadrupole_coupling_size_MHz": 0.19, "highest_NQR_line_MHz": 0.146}, "H9": {"Vzz_1e21_V_per_m2": 2.85, "asymmetry": 0.08, "isotope": "2H", "quadrupole_coupling_size_MHz": 0.197, "highest_NQR_line_MHz": 0.152}, "H10": {"Vzz_1e21_V_per_m2": 2.57, "asymmetry": 0.14, "isotope": "2H", "quadrupole_coupling_size_MHz": 0.177, "highest_NQR_line_MHz": 0.139}, "H11": {"Vzz_1e21_V_per_m2": 2.9, "asymmetry": 0.08, "isotope": "2H", "quadrupole_coupling_size_MHz": 0.2, "highest_NQR_line_MHz": 0.154}, "Co": {"Vzz_1e21_V_per_m2": -16.1, "asymmetry": 0.23, "Vzz_axis": "towards a neighbouring N", "isotope": "59Co", "quadrupole_coupling_size_MHz": 163, "highest_NQR_line_MHz": 34.8}, "C1": {"Vzz_1e21_V_per_m2": 2.48, "asymmetry": 0.47}, "C2": {"Vzz_1e21_V_per_m2": 3.51, "asymmetry": 0.5}, "C3": {"Vzz_1e21_V_per_m2": 3.15, "asymmetry": 0.13}, "C4": {"Vzz_1e21_V_per_m2": 3.17, "asymmetry": 0.82}, "C5": {"Vzz_1e21_V_per_m2": 2.68, "asymmetry": 0.24}, "C6": {"Vzz_1e21_V_per_m2": 3.17, "asymmetry": 0.84}, "C7": {"Vzz_1e21_V_per_m2": 2.97, "asymmetry": 0.07}, "C8": {"Vzz_1e21_V_per_m2": 3.6, "asymmetry": 0.16}, "C9": {"Vzz_1e21_V_per_m2": 2.85, "asymmetry": 0.07}, "C10": {"Vzz_1e21_V_per_m2": 3.34, "asymmetry": 0.34}, "C11": {"Vzz_1e21_V_per_m2": 2.81, "asymmetry": 0.78}, "C12": {"Vzz_1e21_V_per_m2": 3.38, "asymmetry": 0.82}, "C13": {"Vzz_1e21_V_per_m2": 3.27, "asymmetry": 0.39}, "C14": {"Vzz_1e21_V_per_m2": 3.07, "asymmetry": 0.11}, "C15": {"Vzz_1e21_V_per_m2": 2.8, "asymmetry": 0.07}, "O1": {"Vzz_1e21_V_per_m2": -10.9, "asymmetry": 0.98, "isotope": "17O", "quadrupole_coupling_size_MHz": 6.73, "highest_NQR_line_MHz": 1.79}, "O2": {"Vzz_1e21_V_per_m2": -11.5, "asymmetry": 0.87, "isotope": "17O", "quadrupole_coupling_size_MHz": 7.15, "highest_NQR_line_MHz": 1.93}, "O3": {"Vzz_1e21_V_per_m2": -12.8, "asymmetry": 0.56, "isotope": "17O", "quadrupole_coupling_size_MHz": 7.93, "highest_NQR_line_MHz": 2.26}, "O4": {"Vzz_1e21_V_per_m2": -12.1, "asymmetry": 0.54, "isotope": "17O", "quadrupole_coupling_size_MHz": 7.51, "highest_NQR_line_MHz": 2.14}, "O5": {"Vzz_1e21_V_per_m2": -11.9, "asymmetry": 0.51, "isotope": "17O", "quadrupole_coupling_size_MHz": 7.34, "highest_NQR_line_MHz": 2.1}}}, "structure": {"cell": {"a": 7.986, "b": 9.101, "c": 9.888, "alpha": 112.6, "beta": 101.67, "gamma": 104.07}, "sites": [["N", "2i", 0.0655, 0.3327, 0.2206], ["N", "2i", 0.3078, 0.6489, 0.1438], ["H", "2i", 0.0346, 0.5369, 0.3847], ["H", "2i", 0.1264, 0.1342, 0.0757], ["H", "2i", 0.1538, 0.7939, 0.4752], ["H", "2i", 0.2522, 0.5539, 0.6071], ["H", "2i", 0.3429, 0.1255, 0.2839], ["H", "2i", 0.3436, 0.8487, 0.8735], ["H", "2i", 0.2994, 0.8726, 0.2996], ["H", "2i", 0.3444, 0.4275, 0.0098], ["H", "2i", 0.4355, 0.5686, 0.7811], ["H", "2i", 0.4718, 0.8264, 0.0128], ["H", "2i", 0.4962, 0.1136, 0.4711], ["Co", "2i", 0.121, 0.6543, 0.9541], ["C", "2i", 0.0351, 0.1311, 0.6484], ["C", "2i", 0.0471, 0.2694, 0.7987], ["C", "2i", 0.0833, 0.8829, 0.4841], ["C", "2i", 0.1047, 0.447, 0.368], ["C", "2i", 0.1216, 0.0119, 0.632], ["C", "2i", 0.1529, 0.2207, 0.1959], ["C", "2i", 0.2269, 0.4542, 0.4929], ["C", "2i", 0.2641, 0.0208, 0.7635], ["C", "2i", 0.2758, 0.2178, 0.3151], ["C", "2i", 0.315, 0.3358, 0.4693], ["C", "2i", 0.3595, 0.7758, 0.2877], ["C", "2i", 0.3848, 0.5304, 0.1254], ["C", "2i", 0.4426, 0.3395, 0.6023], ["C", "2i", 0.4905, 0.4673, 0.7535], ["C", "2i", 0.4781, 0.7848, 0.4158], ["O", "2i", 0.0137, 0.773, 0.1084], ["O", "2i", 0.1001, 0.4193, 0.8145], ["O", "2i", 0.3127, 0.8929, 0.7351], ["O", "2i", 0.3282, 0.1552, 0.8897], ["O", "2i", 0.3435, 0.8042, 0.9524]], "relaxed_in": "r²SCAN+rVV10", "starting_structure": "a measured one from the Crystallography Open Database"}, "ground_state": {"method": "r²SCAN+rVV10", "program": "dft", "energy_above_hull_meV_per_atom": 193, "magnetic_order": "ferromagnetic", "kind_of_order_is_decided_in_this_method": false}, "notes_on_the_results": {"notes": ["By Löwdin's projections, Co's d orbitals hold 7.26 electrons, and dxy + dx²−y² − (dxz + dyz)/2 − dz² is −0.51, with z along the axis of Vzz. These counts move charge from anions to cations, so they compare only between sites with like neighbours, and to about 0.03 electron. A positive imbalance makes Vzz more positive, but uneven p orbitals, which aren't counted, often outweigh it.", "Where the asymmetry is near 1, Vzz's sign and axis say little.", "The remaining notes are on the crystal's structure and ground state.", "Its volume ends 5% smaller than in the measured structure from which it began. The calculation leaves out thermal and zero-point expansion.", "The magnetic order is undecided, since the lowest states are too close to rank with confidence.", "The gap depends on the order: in r²SCAN+rVV10 and on the same k-points, another state, with opposed spins and no net moment, has a gap that is 0.06 eV wider."]}, "run_times": {"this_property": ["r²SCAN+rVV10 single point with electric field gradients (68 atoms, 96 k-points, spin-polarised): 2.9 min on 16 vCPUs (AMD EPYC).", "r²SCAN+rVV10 single point (68 atoms, 96 k-points, spin-polarised): 2.2 min on 16 vCPUs (AMD EPYC).", "Together these used 82 vCPU-minutes."]}}